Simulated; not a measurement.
{"formula": "C3H7NS", "space_group": "P2_12_12_1", "property": "effective masses", "method": {"name": "r²SCAN+rVV10 without spin–orbit coupling or phonons, as the bare bands' conductivity masses, averaged over each edge's carriers at 300 K", "program": "The DFT code and BoltzTraP2 26.3.1"}, "notes": ["A carrier's mass is the harmonic mean over directions.", "The distance to the next band is the least at one k-point, among the states within 0.1 eV of the edge.", "Coordinates of k are in the reciprocal axes of the conventional cell.", "The remaining notes are on the crystal's structure and ground state.", "In a crystal of molecules, the gap in r²SCAN+rVV10 was typically 35 to 45% narrower than by G₀W₀ in our tests."], "caution": "Some of these results are doubtful; see the notes after them.", "values": {"electron_mass_mₑ": 2.2, "electron_masses_by_direction_mₑ": {"along a": 0.98, "along b": 3.9, "along c": 9.4}, "electron_density_of_states_mass_mₑ": 3.9, "effective_density_of_conduction_states_at_300_K_per_cm3": 2e+20, "conduction_bottom_at": "near k = (0, 0.4, 0)", "distance_to_the_next_conduction_band_eV": 0.0, "hole_mass_mₑ": 5.5, "hole_masses_by_direction_mₑ": {"along c": 3.1, "along a": 5.4, "along b": 24}, "hole_density_of_states_mass_mₑ": 7.5, "effective_density_of_valence_states_at_300_K_per_cm3": 5.1e+20, "valence_top_at": "Γ", "distance_to_the_next_valence_band_eV": 0.0}, "structure": {"cell": {"a": 4.698, "b": 5.878, "c": 16.627}, "sites": [["C", "4a", 0.1416, 0.2269, 0.4128], ["C", "4a", 0.1586, 0.6498, 0.2049], ["C", "4a", 0.1731, 0.402, 0.0869], ["H", "4a", -0.0269, 0.653, 0.2447], ["H", "4a", 0.0605, 0.4009, 0.4169], ["H", "4a", 0.0801, 0.3779, 0.0272], ["H", "4a", 0.191, 0.1616, 0.4726], ["H", "4a", 0.1653, 0.7727, 0.8763], ["H", "4a", 0.1839, 0.4697, 0.7274], ["H", "4a", 0.2491, 0.8209, 0.2028], ["N", "4a", 0.0718, 0.5825, 0.1246], ["S", "4a", 0.0807, 0.7807, 0.6197]], "relaxed_in": "r²SCAN+rVV10", "starting_structure": "a measured one from the Crystallography Open Database"}, "ground_state": {"method": "r²SCAN+rVV10", "program": "dft", "energy_above_hull_meV_per_atom": 141, "magnetic_order": "none"}, "notes_on_the_results": {"on_the_method": {"known_error": "We have no test on crystals of molecules or on bands as narrow as its holes', whose masses depend strongly on the functional, and whose real carriers often hop as small polarons."}}, "run_times": {"this_property": ["r²SCAN+rVV10 single point with band energies, 7 runs (48 atoms, 24 k-points): from 7 s (bands at 2 k-points) to 85 s (bands at 246 k-points) on 16 vCPUs, summing to 3.5 min.", "BoltzTraP2, band interpolation and Boltzmann transport (48 atoms, 10 bands, 456 irreducible k-points): 9 s on 4 vCPUs (AMD EPYC).", "Together these used 57 vCPU-minutes."]}}